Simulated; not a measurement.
{"formula": "Sr3Cu2FeO9", "space_group": "P-3m1", "property": "band gap", "method": {"name": "HSE06, without phonons or spin–orbit coupling", "program": "dft", "known_error": "In our tests HSE06 left no gap in two magnets that are measured to have one of about 1 eV or more."}, "notes": ["The calculation keeps the crystal's symmetry, so it could miss a gap that needs orbitals or charges to order, or atoms to pair.", "The remaining notes are on the crystal's structure and ground state.", "r²SCAN binds monovalent Cu in oxides too weakly against divalent Cu and the metal, by about 0.1 eV for each Cu atom in our test against measurement. So it makes Cu₂O unstable against CuO and Cu, though the real one is stable.", "Without a U, r²SCAN can turn an insulating oxide or halide with moments into a metal.", "r²SCAN can give a metal moments that are too large, or that the real one lacks, and can choose the wrong order."], "caution": "Some of these results are doubtful; see the notes after them.", "values": {"band_gap_eV": 0.0}, "structure": {"cell": {"a": 5.409, "c": 6.664}, "sites": [["Sr", "1a", 0, 0, 0], ["Sr", "2d", "1/3", "2/3", 0.3285], ["Cu", "2d", "1/3", "2/3", 0.8369], ["Fe", "1b", 0, 0, 0.5], ["O", "3e", 0.5, 0, 0], ["O", "6i", 0.1617, 0.8383, 0.6592]], "relaxed_in": "r²SCAN", "starting_structure": "a calculated one from the Alexandria database"}, "ground_state": {"method": "r²SCAN", "program": "dft", "energy_above_hull_meV_per_atom": 73, "band_gap_eV": 0.0, "magnetic_order": "antiferromagnetic"}, "notes_on_the_results": {"notes": ["HSE06's state is the lower of two that were found with the d or f orbitals filled differently, by 11 meV per atom."]}, "run_times": {"this_property": ["HSE06 single point with band energies, 2 runs (30 atoms, 50 k-points, bands at 10 k-points, spin-polarised): 73 s to 2.8 min each on 32 vCPUs.", "PBEsol+U single point, 6 runs (30 atoms, 9 k-points, spin-polarised): 10 to 22 s each on 4 vCPUs (AMD EPYC), summing to 96 s.", "PBEsol+U search for the lowest filling of the orbitals (30 atoms, 9 k-points, spin-polarised, light settings): 24 s on 4 vCPUs (AMD EPYC).", "Together these used 2.2 vCPU-hours."]}}